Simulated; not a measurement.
{"formula": "SrNb2O6", "space_group": "P6_3/mcm", "property": "orbital make-up of the electronic states", "method": {"name": "r²SCAN, with Löwdin's projections of the states", "program": "our DFT code", "known_error": "In our tests on 61 crystals, our DFT code and VASP agreed within 0.05 eV on a centre and 1 point on a share nine times in ten, but another choice of orbitals often changes a share by 10 to 60% of itself, and typically moves a centre by 0.1 eV, or by 0.3 for an early metal's d and 0.7 for a metal's p."}, "notes": ["Our DFT code projects the states on free atoms' orbitals, made orthogonal by Löwdin's method, and our own script averages over energy, so counts and shares are approximate.", "A shell's centre is the mean energy of the middle 80% of its filled states, over all its element's atoms, and its marks are the means around their 10% and 90% points. Its count includes its share of the bonds, so a formally empty shell has one too.", "What a shell has below the lowest energy that is counted, as in the 2s bands of N, O and F, is left out, so its count can be short.", "Energies are from the valence-band top, and states are counted down to −12 eV. A shell may have gaps between its marks, so its centre is a mean and needn't be a level. Weight in a distant band can pull a mark far out, and the centre too.", "The shares of the highest filled and the lowest empty state are means over any states that are degenerate with them. Those within 0.3 eV can differ, since a flatter band nearby can outweigh that state.", "The rest of the states lies in shells that aren't named, such as most elements' outer s, or in no orbital, as between the atoms. Most metals' empty p shells aren't projected on, so their neighbours' counts and shares take in part of that weight.", "The empty d shell of Sr is projected on for the shares, and not for the counts.", "The d shell of Sr is wide enough to take in part of the neighbours' states, so its weight in the filled states can be too high.", "The remaining notes are on the crystal's structure and ground state.", "In a wide-gap oxide of Ti, V, Nb, Ta, Mo or W, the gap in r²SCAN is typically 0 to 15% below the measured edge of absorption, by our tests."], "structure": {"cell": {"a": 5.301, "c": 10.715}, "sites": [["Sr", "2a", 0, 0, 0.25], ["Nb", "4d", "1/3", "2/3", 0], ["O", "12k", 0.3802, 0, 0.1023]], "relaxed_in": "r²SCAN", "starting_structure": "a calculated one from the Open Quantum Materials Database"}, "values": {"filled_shells": {"Nb 4d": {"electrons_per_atom": 2.5, "centre_eV": -3.36, "lower_mark_eV": -4.2, "upper_mark_eV": -1.6}, "O 2p": {"electrons_per_atom": 4.9, "centre_eV": -1.79, "lower_mark_eV": -3.9, "upper_mark_eV": -0.3}}, "shares_within_0.3_eV_of_the_valence_band_top_percent": {"O 2p": 96, "Sr 4d": 1, "Nb 4d": 1, "the rest": 2}, "shares_within_0.3_eV_of_the_conduction_band_bottom_percent": {"Nb 4d": 78, "O 2p": 17, "Sr 4d": 1, "the rest": 3}, "shares_of_the_highest_filled_state_percent": {"O 2p": 97, "the rest": 3}, "shares_of_the_lowest_empty_state_percent": {"Nb 4d": 72, "O 2p": 19, "Sr 4d": 3, "the rest": 7}}, "ground_state": {"method": "r²SCAN", "program": "our DFT code", "energy_above_hull_meV_per_atom": 39, "magnetic_order": "none"}, "notes_on_the_results": {"notes": ["The remaining notes are on the crystal's structure and ground state.", "The crystal lies 39 meV per atom above another structure of this formula, a measured one (COD 1530911) in space group P2_1/c."]}, "run_times": {"this_property": ["Our DFT code, r²SCAN single point with density of states, 2 runs (18 atoms, 108 k-points, 864-point k-mesh for the density of states): 12 to 15 s each on 16 vCPUs (AMD EPYC).", "Of these, the runs added for the analysis of the shells (methods run: r²SCAN) used 4.0 vCPU-minutes.", "Of these, the runs added for the analysis of the band edges (methods run: r²SCAN) used 3.2 vCPU-minutes.", "A calculation may also rest on runs that weren't added for it."]}}